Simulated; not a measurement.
{"formula": "KCaCdBr5", "space_group": "C2/c", "property": "refractive index and optical absorption", "method": {"name": "r²SCAN+rVV10 by independent particles, moved to HSE06's gap, without excitons, local fields, phonons or spin–orbit coupling", "program": "dft", "known_error": "In our tests on 54 crystals with direct gaps over 1.2 eV, it missed the refractive index measured below the gap by 3% on average, while Abbe numbers were about a quarter too high, and absorption near the edge was often only half the measured."}, "notes": ["The onsets rest on HSE06's gap, which is too narrow in such halides, and leave out excitons, which lower a real edge and so take back part of that error. In our tests on five, that gap lay from 1.5 eV under the measured edge of absorption to 0.3 above it.", "The remaining notes are on the crystal's structure and ground state.", "The gap of a halide in r²SCAN+rVV10 is typically 25 to 35% too narrow, by our tests."], "caution": "Some of these results are doubtful; see the notes after them.", "values": {"refractive_index_at_long_wavelengths": 1.75, "electronic_permittivity": 3.06, "refractive_index_at_589_nm": 1.79, "refractive_index_at_589_nm_by_polarisation": {"nearly perpendicular to the bc plane": 1.77, "along b": 1.78, "at 8° from c": 1.81}, "birefringence_at_long_wavelengths": 0.033, "birefringence_at_589_nm": 0.037, "abbe_number": 29, "onset_of_direct_absorption_at_1_per_μm_eV": 4.62, "onset_above_band_gap_eV": 0.06, "onset_of_direct_absorption_at_10_per_μm_eV": 5.22, "direct_absorption_at_589_nm_per_μm": 0, "efficiency_of_an_ideal_solar_cell_0.5_μm_thick_by_direct_absorption_percent": 0.0}, "structure": {"cell": {"a": 9.327, "b": 12.521, "c": 10.224, "beta": 112.34}, "sites": [["K", "4e", 0, 0.3495, 0.25], ["Ca", "4a", 0, 0, 0], ["Cd", "4e", 0, 0.682, 0.25], ["Br", "4e", 0, 0.0903, 0.25], ["Br", "8f", 0.1323, 0.2065, 0.6142], ["Br", "8f", 0.1808, 0.4393, 0.9556]], "relaxed_in": "r²SCAN+rVV10", "starting_structure": "a calculated one from the Alexandria database"}, "ground_state": {"method": "r²SCAN+rVV10", "program": "dft", "energy_above_hull_meV_per_atom": 58, "magnetic_order": "none"}, "notes_on_the_results": {"notes": ["Every transition is moved up by 0.69 eV, which makes the least direct gap 4.56 eV, as in HSE06. That is also its band gap.", "The transition across r²SCAN+rVV10's least direct gap, at Γ, is allowed: its Kane energy 2|p|²/m is 2.17 eV, as a mean over polarisations.", "Some polarisation reaches 1 per μm at 4.56 eV, and at 4.77 eV all of them do, a spread of 0.20 eV. The first polarisation lies at 54° from c and the last along b, 90° apart.", "Up to 12 eV, the mean ε₂, smoothed by 0.1 eV, has peaks of 2.3 at 5.9 eV, 4.2 at 7.4 eV and 4.2 at 8.6 eV.", "Spin–orbit coupling, which is left out, narrows the least direct gap by 0.12 eV, and may move the onsets by as much."]}, "run_times": {"this_property": ["HSE06 single point with band energies (16 atoms, 12 k-points, bands at 4 k-points): 21 s on 16 vCPUs (Intel Xeon).", "r²SCAN+rVV10 single point with independent-particle optics (16 atoms, 36 k-points, 18-point k-mesh for the optics, 179 bands, k·p interpolation between the k-points): 2.4 min on 4 vCPUs (Intel Xeon).", "r²SCAN+rVV10 single point with independent-particle optics (16 atoms, 36 k-points, 1 k-point for the optics, 55 empty bands): 22 s on 16 vCPUs (Intel Xeon).", "Together these used 21 vCPU-minutes."]}}